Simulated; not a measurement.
{"material": "amorphous SiO₂/largely crystalline HfO₂ with an oxide layer of 50% La and 50% Zr, at 3.6×10¹⁴ cations/cm²", "family": "thinner and thicker dipole layers between amorphous silica and largely crystalline hafnia", "design": {"dopant": "La", "codopant": "Zr", "share": 50, "cations": 4}, "added_cations_1e14_per_cm2": {"La": 1.81, "Zr": 1.81}, "method": "Learned potentials made this structure. NEP89 quenched the two films, and PET-MAD relaxed them, and then, with every mass set to 25 u, melted the middle of the stack at 5000 K, held it at 3200 K for 4.5 ps, cooled it to 1400 K in 9 ps and then to 100 K, and relaxed it. r²SCAN at 500 eV (PAW, Γ point, dipole correction) then relaxed it for up to 12 steps, towards 0.12 eV/Å. Atoms tagged 0 stayed where the potentials put them, and those tagged 2 moved as one body. The undoped stacks' and crystalline oxides' values were calculated beforehand in the DFT code, with the same PAW files. A threshold shift is the vacuum step of a blank, which is the same stack with a layer of HfO₂, less this stack's. The blank's layer has as many cations as this one. What HSE06 adds to the blank is taken from a blank with eight. No cell was tested for whether bonds still join the silica to the hafnia.", "check_against_measurements": "At this dose the method failed its check. With La, Al and Y, mean shifts from the blank were 0.165 V off, where predicting no shift gives 0.166, though the three came out in the measured order. From the stack with no layer, which wasn't the check's zero, they were 0.05 V off. The measured values were interpolated or scaled from other doses, and the other elements and quantities are unchecked at this one. Measured with La alone, in other stacks: −55 mV for each 10¹⁴/cm² (Suarez-Segovia et al., IEEE Electron Device Letters), and −0.35 V from a cap of unknown dose (Sato et al., VLSI Symposium 2008). No measured shift was compared for Zr.", "limits": "There is no silicon channel, gate metal or fixed charge, and the layer was put at the interface by hand. The potentials have no explicit long-range electrostatics. PET-MAD's energies favour large dipoles more than r²SCAN's do, so it probably exaggerates differences between layers. The slab's free faces can set its gap. The melt's height is fixed by an assumed volume for each oxide, which the added thickness mostly repeats.", "note": "This is one small glass. Its step scatters from glass to glass by 0.6 to 1.2 V, depending on the layer, so only the mean of many is a prediction. A state's shares are as the DFT code divides it among the atoms, and another division would give other shares.", "zero_of_the_shifts": "The blank only adds HfO₂ to HfO₂, which should shift nothing, yet its vacuum step lies 0.21 ± 0.05 V from that of the stack with no layer, for an unknown cause. So the zero of these shifts is unsure by about that much, and those from the blank were mostly more negative than the measured ones.", "threshold_shift_of_all_cells_V": {"mean": -0.257, "standard_error": 0.071, "cells": 127, "mean_from_the_stack_with_no_layer": -0.046}, "r2SCAN": {"vacuum_step_hafnia_less_silica_eV": -1.5, "slab_gap_eV": 4.423, "highest_filled_state_shares": {"O": 0.95, "Si": 0.02, "Hf": 0.01, "Zr": 0.0, "La": 0.01}, "lowest_empty_state_shares": {"O": 0.39, "Si": 0.0, "Hf": 0.38, "Zr": 0.22, "La": 0.01}, "threshold_shift_V": 0.229, "largest_force_left_eV_per_angstrom": 0.114, "dopants": {"La": {"effective_coordination_number": 4.62, "oxygen_bond_angstrom": 2.376, "share_of_its_oxygens_on_Si": 0.27, "share_of_its_oxygens_on_Hf": 0.73}, "Zr": {"effective_coordination_number": 5.52, "oxygen_bond_angstrom": 2.089, "share_of_its_oxygens_on_Si": 0.0, "share_of_its_oxygens_on_Hf": 1.0}}, "Si_O_Si_bridges": 44, "oxygens_on_one_Si": 8, "O_O_bonds": 0}, "structure_from_the_learned_potentials": {"cell_angstrom": [10.5, 10.5, 28.0], "elements": "O O Si Si O O O O O Si O O O Si Si Si O O Si O Si O O Si O Si O Si O O O O O O O Si Si O Si O Si Si Si O O O Si Si O Si O O O O Si O O Si O O O O O O Si O O O O O Si O Hf O O O O Hf Hf Hf O O O O O Hf O Hf O Hf O O O O Hf Hf O O Hf O O O Hf Hf Hf O O O O Hf O O Hf O O Hf Hf O O O O O O O O Hf O Hf O O O O Hf O O O Hf Hf O Hf O O Hf O O O O O Zr Zr La O O La O", "tags": "01011100010100111110101100111011011000000010000101000001101110110101001122121222111121212111222212121112122211222112112212211112111212212221121211111111111", "positions_angstrom": [[4.548, 9.423, 6.282], [9.728, 3.554, 9.381], [1.286, 8.733, 8.891], [2.434, 1.9, 9.269], [2.368, 1.52, 12.908], [3.233, 0.848, 10.25], [8.358, 1.677, 8.452], [8.595, 7.397, 7.745], [8.01, 4.345, 7.557], [4.448, 6.194, 10.259], [7.079, 8.586, 5.792], [9.085, 7.776, 15.892], [4.397, 6.359, 8.669], [4.321, 5.8, 7.172], [6.075, 9.925, 13.135], [1.155, 0.91, 13.77], [8.634, 8.403, 10.122], [5.601, 5.938, 13.467], [9.573, 4.571, 10.621], [0.946, 1.65, 8.434], [9.341, 7.257, 9.177], [2.76, 8.645, 8.203], [5.971, 1.288, 9.746], [3.408, 2.755, 12.924], [8.089, 6.135, 5.566], [7.242, 4.876, 6.212], [5.224, 0.018, 11.884], [4.768, 1.151, 10.851], [2.047, 8.507, 12.804], [6.336, 0.711, 5.31], [5.027, 7.428, 11.196], [2.924, 5.809, 10.61], [6.229, 2.314, 7.349], [1.961, 0.019, 14.974], [2.582, 4.096, 12.521], [0.662, 1.818, 6.823], [0.393, 9.435, 6.216], [3.767, 2.085, 8.284], [6.037, 2.273, 5.752], [2.039, 2.406, 6.247], [8.977, 3.139, 8.021], [6.831, 1.205, 8.35], [0.777, 9.065, 11.985], [0.237, 0.528, 5.917], [6.647, 10.227, 7.729], [4.456, 2.57, 5.611], [3.451, 2.866, 6.866], [8.378, 8.172, 11.725], [1.895, 8.942, 5.774], [2.056, 4.541, 11.065], [9.952, 2.892, 6.738], [6.951, 3.549, 5.24], [3.434, 4.455, 7.148], [9.718, 8.455, 5.623], [8.378, 7.651, 6.158], [4.551, 2.487, 11.782], [2.167, 3.292, 10.037], [3.227, 8.516, 6.629], [7.422, 9.247, 12.451], [0.529, 4.99, 11.185], [0.36, 10.453, 12.729], [3.613, 6.975, 6.302], [3.956, 2.971, 14.403], [5.614, 5.179, 10.86], [6.135, 9.835, 6.231], [8.941, 5.879, 9.915], [0.512, 7.299, 9.067], [7.609, 6.765, 12.018], [0.296, 9.447, 7.829], [5.799, 5.492, 6.606], [6.042, 6.343, 11.99], [1.19, 9.328, 10.41], [1.554, 0.141, 21.23], [5.388, 8.895, 20.751], [2.022, 7.195, 15.258], [0.185, 0.144, 22.703], [4.119, 7.213, 18.672], [9.391, 1.89, 22.331], [1.553, 7.141, 21.229], [9.391, 8.889, 22.333], [6.587, 7.085, 19.106], [1.284, 0.161, 19.066], [3.648, 8.927, 16.585], [3.685, 1.905, 17.106], [5.434, 7.144, 22.709], [7.798, 7.056, 17.335], [8.245, 0.14, 22.759], [7.872, 3.619, 17.323], [2.666, 1.891, 20.947], [10.406, 5.353, 18.667], [9.13, 5.363, 16.946], [9.284, 3.63, 18.859], [0.186, 7.144, 22.704], [8.245, 3.641, 22.757], [4.138, 8.889, 22.334], [6.802, 7.141, 21.235], [9.287, 7.221, 18.701], [0.138, 5.396, 20.746], [2.462, 0.179, 17.277], [7.914, 1.891, 20.947], [0.064, 2.021, 14.225], [9.031, 2.052, 16.919], [9.289, 3.509, 13.788], [1.553, 3.641, 21.23], [5.317, 8.947, 18.595], [8.245, 7.14, 22.76], [5.434, 0.143, 22.708], [7.914, 5.392, 20.946], [1.229, 1.928, 17.161], [5.177, 1.842, 18.599], [7.916, 8.89, 20.947], [5.434, 3.643, 22.709], [4.138, 5.39, 22.335], [6.572, 3.701, 19.063], [3.98, 0.006, 18.649], [4.138, 1.89, 22.336], [3.078, 8.796, 14.468], [9.294, 10.435, 18.31], [0.139, 8.895, 20.747], [5.388, 5.396, 20.752], [6.464, 0.178, 19.056], [0.185, 3.642, 22.702], [2.993, 3.642, 22.757], [4.947, 8.978, 13.883], [1.214, 8.849, 17.207], [10.269, 1.771, 18.523], [1.329, 3.759, 19.072], [6.803, 0.14, 21.236], [6.617, 8.701, 17.059], [1.349, 7.048, 19.084], [7.797, 3.656, 15.063], [2.993, 0.14, 22.758], [5.178, 5.371, 18.639], [0.138, 1.896, 20.745], [2.667, 8.891, 20.943], [4.027, 3.63, 18.923], [9.39, 5.391, 22.332], [6.802, 3.641, 21.235], [5.387, 1.896, 20.751], [2.59, 3.574, 17.506], [10.221, 5.16, 14.165], [2.992, 7.14, 22.757], [10.454, 8.913, 18.712], [2.666, 5.391, 20.945], [3.775, 5.251, 16.976], [9.939, 8.129, 12.256], [6.356, 2.204, 16.997], [6.527, 5.423, 17.052], [2.589, 7.174, 17.344], [0.038, 6.462, 15.513], [5.49, 4.401, 15.001], [6.682, 0.424, 14.246], [8.821, 3.883, 11.894], [7.617, 0.275, 16.279], [1.177, 5.45, 17.022]]}, "structure_after_r2SCAN": {"cell_angstrom": [10.5, 10.5, 28.0], "elements": "O O Si Si O O O O O Si O O O Si Si Si O O Si O Si O O Si O Si O Si O O O O O O O Si Si O Si O Si Si Si O O O Si Si O Si O O O O Si O O Si O O O O O O Si O O O O O Si O Hf O O O O Hf Hf Hf O O O O O Hf O Hf O Hf O O O O Hf Hf O O Hf O O O Hf Hf Hf O O O O Hf O O Hf O O Hf Hf O O O O O O O O Hf O Hf O O O O Hf O O O Hf Hf O Hf O O Hf O O O O O Zr Zr La O O La O", "tags": "01011100010100111110101100111011011000000010000101000001101110110101001122121222111121212111222212121112122211222112112212211112111212212221121211111111111", "positions_angstrom": [[4.548, 9.423, 6.282], [9.805, 3.587, 9.314], [1.286, 8.733, 8.891], [2.447, 1.902, 9.264], [2.706, 1.37, 12.923], [3.285, 0.948, 10.316], [8.358, 1.677, 8.452], [8.595, 7.397, 7.745], [8.01, 4.345, 7.557], [4.596, 6.148, 10.241], [7.079, 8.586, 5.792], [9.626, 7.718, 15.654], [4.397, 6.359, 8.669], [4.321, 5.8, 7.172], [6.286, 9.981, 13.042], [1.465, 0.785, 13.75], [8.713, 8.445, 10.079], [5.797, 5.713, 13.354], [9.656, 4.609, 10.538], [0.946, 1.65, 8.434], [9.355, 7.26, 9.157], [2.76, 8.645, 8.203], [5.99, 1.367, 9.754], [3.437, 2.796, 12.99], [8.089, 6.135, 5.566], [7.242, 4.876, 6.212], [5.322, 0.12, 11.898], [4.823, 1.266, 10.898], [2.238, 8.449, 12.646], [6.336, 0.711, 5.31], [5.123, 7.378, 11.209], [3.143, 5.673, 10.735], [6.229, 2.314, 7.349], [2.297, -0.177, 14.842], [2.375, 3.917, 12.499], [0.662, 1.818, 6.823], [0.393, 9.435, 6.216], [3.767, 2.085, 8.284], [6.037, 2.273, 5.752], [2.039, 2.406, 6.247], [8.977, 3.139, 8.021], [6.831, 1.205, 8.35], [0.927, 9.037, 11.938], [0.237, 0.528, 5.917], [6.647, 10.227, 7.729], [4.456, 2.57, 5.611], [3.451, 2.866, 6.866], [8.527, 8.248, 11.682], [1.895, 8.942, 5.774], [2.092, 4.516, 11.03], [9.952, 2.892, 6.738], [6.951, 3.549, 5.24], [3.434, 4.455, 7.148], [9.718, 8.455, 5.623], [8.378, 7.651, 6.158], [4.655, 2.616, 11.881], [2.169, 3.314, 9.968], [3.227, 8.516, 6.629], [7.673, 9.445, 12.329], [0.614, 5.113, 11.024], [0.558, 10.401, 12.743], [3.613, 6.975, 6.302], [3.841, 3.184, 14.5], [5.872, 5.208, 10.716], [6.135, 9.835, 6.231], [8.926, 5.895, 9.9], [0.512, 7.299, 9.067], [7.718, 6.892, 12.056], [0.296, 9.447, 7.829], [5.799, 5.492, 6.606], [6.21, 6.319, 11.935], [1.24, 9.384, 10.369], [2.162, -0.018, 20.886], [5.997, 8.737, 20.406], [2.584, 6.99, 14.94], [0.794, -0.014, 22.358], [4.693, 7.058, 18.355], [9.999, 1.732, 21.986], [2.162, 6.983, 20.884], [9.999, 8.731, 21.988], [7.169, 6.931, 18.768], [1.851, -0.024, 18.736], [4.129, 8.773, 16.275], [4.229, 1.672, 16.774], [6.042, 6.986, 22.364], [8.329, 6.897, 17.013], [8.854, -0.018, 22.414], [8.431, 3.491, 17.06], [3.274, 1.732, 20.602], [10.996, 5.187, 18.34], [9.669, 5.23, 16.641], [9.872, 3.486, 18.562], [0.795, 6.985, 22.359], [8.854, 3.483, 22.413], [4.747, 8.731, 21.99], [7.411, 6.983, 20.891], [9.839, 7.047, 18.394], [0.747, 5.238, 20.401], [2.994, -0.007, 16.992], [8.522, 1.733, 20.602], [0.449, 1.964, 14.178], [9.541, 1.895, 16.664], [9.763, 3.47, 13.592], [2.162, 3.483, 20.885], [5.878, 8.783, 18.274], [8.854, 6.982, 22.415], [6.043, -0.016, 22.363], [8.523, 5.234, 20.601], [1.762, 1.752, 16.829], [5.709, 1.663, 18.266], [8.525, 8.732, 20.602], [6.043, 3.484, 22.365], [4.746, 5.232, 21.991], [7.158, 3.577, 18.755], [4.548, -0.176, 18.351], [4.747, 1.731, 21.991], [3.45, 8.648, 14.216], [9.863, 10.282, 18.008], [0.748, 8.737, 20.402], [5.996, 5.237, 20.407], [7.048, 0.023, 18.683], [0.794, 3.484, 22.357], [3.602, 3.483, 22.413], [5.328, 8.81, 13.664], [1.711, 8.608, 16.869], [10.837, 1.62, 18.21], [1.94, 3.607, 18.69], [7.412, -0.018, 20.891], [7.148, 8.548, 16.723], [1.936, 6.872, 18.76], [8.301, 3.54, 14.836], [3.602, -0.018, 22.413], [5.726, 5.206, 18.303], [0.747, 1.737, 20.4], [3.276, 8.733, 20.598], [4.603, 3.45, 18.508], [9.998, 5.232, 21.987], [7.41, 3.483, 20.891], [5.996, 1.738, 20.407], [3.156, 3.388, 17.046], [10.63, 5.155, 13.893], [3.601, 6.982, 22.412], [10.983, 8.729, 18.381], [3.274, 5.233, 20.6], [4.332, 5.121, 16.666], [10.083, 8.126, 12.198], [6.879, 2.103, 16.688], [7.048, 5.255, 16.701], [3.157, 6.983, 17.03], [0.567, 6.401, 15.244], [5.953, 4.057, 14.761], [6.795, 0.475, 14.198], [8.995, 3.846, 11.809], [8.15, 0.129, 16.023], [1.717, 5.306, 16.672]]}, "run_times": ["melt and quench of 2 cells with the learned potential PET-MAD, 64 runs (155 atoms): 3,767 to 5,596 s each on 4 vCPUs (AMD EPYC, Intel Xeon).", "r²SCAN relaxation, 128 runs (155 atoms): 109 to 782 s each on 16 vCPUs (AMD EPYC, Intel Xeon).", "HSE06 single point, 3 runs (155 atoms): 532 to 714 s each on 16 vCPUs (AMD EPYC, Intel Xeon)."]}